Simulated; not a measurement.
{"formula": "C23H14O3", "space_group": "P-1", "property": "Bader charges", "method": {"name": "r²SCAN+rVV10, with Bader's analysis of the density", "program": "our DFT code", "known_error": "In our tests on over 100 crystals, our DFT code's and VASP's mean charges of an element differed by 0.01 e in the median, and by about 0.3 e at most, in perchlorates, where our DFT code's match a calculation with all the electrons."}, "notes": ["Sites are numbered by element in the order of the structure's list, and are given only where an element's atoms differ by 0.05 e or more.", "A Bader charge is not an oxidation state: in a salt it's usually smaller, and in an alloy it also counts how the atoms share the space.", "Our own script averages the atoms' charges, and gives any maximum of the density on a bond between two like atoms of a non-metal or metalloid to those atoms.", "The remaining notes are on the crystal's structure and ground state.", "In a crystal of molecules, the gap in r²SCAN+rVV10 was typically 35 to 45% narrower than by G₀W₀ in our tests."], "values": {"mean_charges_e": {"C": 0.1, "H": 0.08, "O": -1.17}, "charges_of_unlike_sites_e": {"C1": -0.04, "C2": -0.05, "C3": -0.03, "C4": -0.02, "C5": -0.04, "C6": -0.05, "C7": -0.02, "C8": -0.03, "C9": -0.05, "C10": -0.01, "C11": -0.05, "C12": 1.05, "C13": 1.03, "C14": -0.05, "C15": -0.04, "C16": -0.07, "C17": -0.02, "C18": -0.01, "C19": 1.04, "C20": -0.07, "C21": -0.03, "C22": -0.02, "C23": -0.03, "H1": 0.05, "H2": 0.07, "H3": 0.07, "H4": 0.09, "H5": 0.06, "H6": 0.07, "H7": 0.08, "H8": 0.08, "H9": 0.09, "H10": 0.1, "H11": 0.08, "H12": 0.08, "H13": 0.12, "H14": 0.1}, "mean_basin_volumes_Å3": {"C": 10.5, "H": 6.4, "O": 17.9}}, "structure": {"cell": {"a": 9.208, "b": 9.585, "c": 10.153, "alpha": 63.21, "beta": 81.57, "gamma": 84.43}, "sites": [["C", "2i", 0.0222, 0.1184, 0.1858], ["C", "2i", 0.0665, 0.1257, 0.6189], ["C", "2i", 0.0636, 0.847, 0.4453], ["C", "2i", 0.0876, 0.99, 0.7479], ["C", "2i", 0.0933, 0.6186, 0.2066], ["C", "2i", 0.1137, 0.4914, 0.1741], ["C", "2i", 0.1534, 0.0908, 0.2493], ["C", "2i", 0.1729, 0.955, 0.3804], ["C", "2i", 0.1891, 0.7419, 0.1366], ["C", "2i", 0.2271, 0.4898, 0.0663], ["C", "2i", 0.2568, 0.3512, 0.0399], ["C", "2i", 0.2757, 0.4801, 0.755], ["C", "2i", 0.2736, 0.2004, 0.1801], ["C", "2i", 0.2898, 0.3511, 0.9057], ["C", "2i", 0.3041, 0.7389, 0.032], ["C", "2i", 0.3207, 0.4105, 0.65], ["C", "2i", 0.3216, 0.6153, 0.9948], ["C", "2i", 0.3253, 0.481, 0.4965], ["C", "2i", 0.3407, 0.2079, 0.8889], ["C", "2i", 0.3694, 0.2549, 0.7275], ["C", "2i", 0.386, 0.3938, 0.422], ["C", "2i", 0.4329, 0.1686, 0.6537], ["C", "2i", 0.442, 0.2409, 0.4993], ["H", "2i", 0.0041, 0.6206, 0.2885], ["H", "2i", 0.0057, 0.2239, 0.0849], ["H", "2i", 0.0399, 0.3949, 0.2292], ["H", "2i", 0.0807, 0.7425, 0.5464], ["H", "2i", 0.1522, 0.2101, 0.5667], ["H", "2i", 0.1891, 0.9682, 0.797], ["H", "2i", 0.1752, 0.8404, 0.1631], ["H", "2i", 0.2739, 0.9357, 0.4299], ["H", "2i", 0.2866, 0.6012, 0.4367], ["H", "2i", 0.3791, 0.8344, 0.9792], ["H", "2i", 0.3923, 0.4453, 0.3019], ["H", "2i", 0.411, 0.6143, 0.9129], ["H", "2i", 0.4743, 0.0496, 0.7142], ["H", "2i", 0.4908, 0.1788, 0.4363], ["O", "2i", 0.2342, 0.6154, 0.7207], ["O", "2i", 0.3542, 0.077, 0.9894], ["O", "2i", 0.3887, 0.1829, 0.2334]], "relaxed_in": "r²SCAN+rVV10", "starting_structure": "a measured one from the Crystallography Open Database"}, "ground_state": {"method": "r²SCAN+rVV10", "program": "our DFT code", "energy_above_hull_meV_per_atom": 235, "magnetic_order": "none"}, "notes_on_the_results": {"notes": ["The basins leave out 3% of the cell, where the density is under 0.001 electrons per bohr³.", "The remaining notes are on the crystal's structure and ground state.", "Its volume ends 7% smaller than in the measured structure from which it began. The calculation leaves out thermal and zero-point expansion."]}, "run_times": {"this_property": ["Our DFT code, r²SCAN+rVV10 single point with Bader charges (80 atoms, 60 k-points): 41 s on 16 vCPUs (AMD EPYC)."]}}